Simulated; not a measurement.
{"formula": "Y2Bi2O7", "space_group": "P2_1", "property": "Bader charges", "method": {"name": "r²SCAN, with Bader's analysis of the density", "program": "our DFT code", "known_error": "In our tests on over 100 crystals, our DFT code's and VASP's mean charges of an element differed by 0.01 e in the median, and by about 0.3 e at most, in perchlorates, where our DFT code's match a calculation with all the electrons."}, "notes": ["Sites are numbered by element in the order of the structure's list, and are given only where an element's atoms differ by 0.05 e or more.", "A Bader charge is not an oxidation state: in a salt it's usually smaller, and in an alloy it also counts how the atoms share the space.", "Our own script averages the atoms' charges, and gives any maximum of the density on a bond between two like atoms of a non-metal or metalloid to those atoms.", "The values leave out spin–orbit coupling.", "The remaining notes are on the crystal's structure and ground state.", "The gap in r²SCAN is typically 20 to 30% too narrow, by our tests."], "structure": {"cell": {"a": 8.407, "b": 5.556, "c": 13.847, "beta": 98.23}, "sites": [["Y", "2a", 0.1226, 0, 0.0432], ["Y", "2a", 0.2721, 0.4428, 0.8702], ["Y", "2a", 0.3116, 0.8717, 0.6494], ["Y", "2a", 0.3209, 0.4459, 0.4519], ["Bi", "2a", 0.0061, 0.931, 0.7918], ["Bi", "2a", 0.0081, 0.4243, 0.5993], ["Bi", "2a", 0.3529, 0.9379, 0.2923], ["Bi", "2a", 0.4294, 0.4512, 0.154], ["O", "2a", 0.0499, 0.2257, 0.9053], ["O", "2a", 0.1023, 0.7177, 0.9246], ["O", "2a", 0.1195, 0.7049, 0.522], ["O", "2a", 0.141, 0.6971, 0.33], ["O", "2a", 0.1439, 0.5886, 0.7219], ["O", "2a", 0.1635, 0.1692, 0.3759], ["O", "2a", 0.2127, 0.2267, 0.5837], ["O", "2a", 0.2118, 0.2551, 0.1756], ["O", "2a", 0.3096, 0.7795, 0.1411], ["O", "2a", 0.3329, 0.0815, 0.8129], ["O", "2a", 0.3792, 0.3149, 0.0172], ["O", "2a", 0.4404, 0.5465, 0.3123], ["O", "2a", 0.4527, 0.6426, 0.7853], ["O", "2a", 0.4648, 0.7017, 0.5518]], "relaxed_in": "r²SCAN", "starting_structure": "a calculated one from the Alexandria database"}, "values": {"mean_charges_e": {"Y": 2.26, "Bi": 2.25, "O": -1.29}, "charges_of_unlike_sites_e": {"Bi1": 1.93, "Bi2": 2.57, "Bi3": 1.95, "Bi4": 2.56, "O1": -1.39, "O2": -1.39, "O3": -1.24, "O4": -1.23, "O5": -1.3, "O6": -1.23, "O7": -1.26, "O8": -1.26, "O9": -1.23, "O10": -1.28, "O11": -1.24, "O12": -1.3, "O13": -1.27, "O14": -1.42}, "mean_basin_volumes_Å3": {"Y": 12.9, "Bi": 15.7, "O": 14.7}}, "ground_state": {"method": "r²SCAN", "program": "our DFT code", "energy_above_hull_meV_per_atom": 76, "magnetic_order": "none"}, "run_times": {"this_property": ["Our DFT code, r²SCAN single point with Bader charges (44 atoms, 72 k-points): 83 s on 16 vCPUs (AMD EPYC)."]}}